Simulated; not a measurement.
{"formula": "Y3BiRu4O14", "space_group": "R-3m", "property": "a calculation that gave no result", "of": {"calculation": "magnetocrystalline anisotropy", "settings": {"functional": "r2SCAN", "self-consistent": false}}, "method": {"name": "magnetocrystalline anisotropy, for the crystal as relaxed in r²SCAN", "program": "dft"}, "notes": ["The remaining notes are on the crystal's structure and ground state.", "The magnetic orders were compared without spin–orbit coupling, which is strong on Ru, and can change which is lowest.", "r²SCAN can choose the wrong magnetic order, or give one to a crystal that really has none."], "caution": "The crystal's structure or ground state is in some doubt; see the notes after the results.", "structure": {"cell": {"a": 7.222, "c": 17.611}, "sites": [["Y", "9d", 0.5, 0, 0.5], ["Bi", "3a", 0, 0, 0], ["Ru", "3b", 0, 0, 0.5], ["Ru", "9e", 0.5, 0, 0], ["O", "6c", 0, 0, 0.129], ["O", "18h", 0.1377, 0.8623, 0.6956], ["O", "18h", 0.1402, 0.8598, 0.4453]], "relaxed_in": "r²SCAN", "starting_structure": "a calculated one from the Materials Project"}, "ground_state": {"method": "r²SCAN", "program": "dft", "energy_above_hull_meV_per_atom": 4, "magnetic_order": "antiferromagnetic"}, "notes_on_the_results": {"notes": ["The anisotropy is not settled, since second variation couldn't be solved, and self-consistent runs alone aren't made for an order of so low a symmetry. The finest k-mesh has 36 points, with a smearing of 0.05 eV.", "The remaining notes are on the crystal's structure and ground state.", "One compound that might be among its lowest competing phases, Bi₁₅Ru₁₆O₅₅ (from the Materials Project, space group Cm, with 172 atoms in its primitive cell), went uncalculated, so the energy above the hull may be too low.", "In its magnetic order, a distortion shifts atoms by up to 0.06 Å, which is averaged out in the structure that is given.", "The ground state's band edges weren't searched for again with spin–orbit coupling, so its gap with that may be too wide.", "Without a U, the gap in r²SCAN of a compound with moments on an open d shell can be several times too narrow."]}, "run_times": {"this_calculation": ["r²SCAN single point with force-theorem magnetic anisotropy, stopped by an error (44 atoms, 36 k-points, spin-polarised): 4.8 min on 16 vCPUs (AMD EPYC).", "r²SCAN single point (44 atoms, 36 k-points, spin-polarised): 2.2 min on 16 vCPUs (AMD EPYC).", "pymatgen, Ewald sums of magnetic dipoles: 1 s on 4 vCPUs (Intel Xeon).", "Together these used 1.9 vCPU-hours."]}}